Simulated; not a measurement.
{"formula": "BaCuSi2P3", "space_group": "P2_1/m", "property": "band gap", "method": {"name": "HSE06, without phonons or spin–orbit coupling, but for the values that name the coupling", "program": "dft", "known_error": "In our tests on 80 compounds of Cu or Ag, HSE06 missed the measured gap by 0.35 eV on average, and was usually too narrow."}, "notes": ["Coordinates of k are in the reciprocal axes of the conventional cell."], "values": {"band_gap_eV": 1.12, "gap_type": "indirect", "valence_top_at": "zone-boundary point k = (0.5, 0, 0)", "conduction_bottom_at": "zone-boundary point k = (0, 0, 0.5)", "least_direct_gap_eV": 1.81, "least_direct_gap_at": "zone-boundary point k = (0, 0, 0.5)", "band_gap_with_spin_orbit_eV": 1.12}, "structure": {"cell": {"a": 4.555, "b": 10.197, "c": 6.967, "beta": 109.19}, "sites": [["Ba", "2e", 0.2214, 0.25, 0.0086], ["Cu", "2e", 0.4155, 0.25, 0.5961], ["Si", "4f", 0.2312, 0.5591, 0.5275], ["P", "2e", 0.9151, 0.25, 0.3684], ["P", "4f", 0.3785, 0.5539, 0.2465]], "relaxed_in": "r²SCAN", "starting_structure": "a calculated one from the Open Quantum Materials Database"}, "ground_state": {"method": "r²SCAN", "program": "dft", "energy_above_hull_meV_per_atom": 9, "band_gap_eV": 0.76, "magnetic_order": "none"}, "notes_on_the_results": {"notes": ["Spin–orbit coupling doesn't change the gap in r²SCAN on this structure, and so is taken not to change HSE06's."]}, "run_times": {"this_property": ["HSE06 single point with band energies (14 atoms, 48 k-points, bands at 2 k-points): 1.9 min on 16 vCPUs (AMD EPYC).", "r²SCAN+SOC single point with band energies (14 atoms, 48 k-points, with a search for the band edges): 7.8 min on 16 vCPUs (Intel Xeon).", "Together these used 2.6 vCPU-hours.", "Of these, the runs added for a study of the band edges with spin–orbit coupling used 2.1 vCPU-hours."]}}